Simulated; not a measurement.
{"formula": "SrZrO3", "space_group": "Pm-3m", "property": "refractive index and optical absorption", "method": {"name": "r²SCAN by independent particles, moved to HSE06's gap, without excitons, local fields, phonons or spin–orbit coupling", "program": "dft", "known_error": "In our tests on 54 crystals with direct gaps over 1.2 eV, it missed the refractive index measured below the gap by 3% on average, while Abbe numbers were about a quarter too high, and absorption near the edge was often only half the measured."}, "notes": ["The remaining notes are on the crystal's structure and ground state.", "The gap in r²SCAN is typically 20 to 30% too narrow, by our tests."], "structure": {"cell": {"a": 4.147}, "sites": [["Sr", "1a", 0, 0, 0], ["Zr", "1b", 0.5, 0.5, 0.5], ["O", "3c", 0, 0.5, 0.5]], "relaxed_in": "r²SCAN", "starting_structure": "a calculated one from the Materials Project"}, "values": {"refractive_index_at_long_wavelengths": 1.97, "electronic_permittivity": 3.87, "refractive_index_at_589_nm": 2.0, "abbe_number": 38, "onset_of_direct_absorption_at_1_per_μm_eV": 5.3, "onset_above_band_gap_eV": 0.43, "onset_of_direct_absorption_at_10_per_μm_eV": 5.83, "direct_absorption_at_589_nm_per_μm": 0, "efficiency_of_an_ideal_solar_cell_0.5_μm_thick_by_direct_absorption_percent": 0.0}, "ground_state": {"method": "r²SCAN", "program": "dft", "energy_above_hull_meV_per_atom": 51, "magnetic_order": "none"}, "notes_on_the_results": {"notes": ["Every transition is moved up by 1.05 eV, which makes the least direct gap 5.27 eV, as in HSE06. The band gap in HSE06 is 4.87 eV, and without phonons nothing is absorbed between the two.", "The transition across r²SCAN's least direct gap, at Γ, is weak: its Kane energy 2|p|²/m is 0.82 eV, as a mean over polarisations. Several states lie at each end, and the Kane energy is summed over those at one end. The first transition at that point whose mean Kane energy is 1 eV or more lies 0.72 eV higher.", "Up to 12 eV, the mean ε₂, smoothed, has peaks of 8.8 at 8.0 eV, 4.7 at 9.9 eV and 5.2 at 11.4 eV.", "The onsets share the error of HSE06's gap. In our tests on crystals other than halides to which it gave 4 to 6 eV, HSE06 missed 14 measured band gaps by 0.4 eV on average, nearly always too narrow, and 28 edges of absorption by as much, either way.", "The remaining notes are on the crystal's structure and ground state.", "The crystal lies 51 meV per atom above another structure of this formula, a measured one (COD 1528398) in space group Pnma."]}, "run_times": {"this_property": ["HSE06 single point with band energies (5 atoms, 5×5×5 k-mesh, bands at 1 k-point): 14 s on 16 vCPUs (AMD EPYC).", "r²SCAN single point with independent-particle optics, 2 runs (5 atoms, 256 k-points): 3 s (1 k-point for the optics, 20 empty bands) and 7 s (26 empty bands) on 4 vCPUs (AMD EPYC).", "Together these used 4.4 vCPU-minutes."]}}